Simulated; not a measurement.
{"formula": "ZrOS", "space_group": "P2_13", "property": "point defect", "of": {"defect": "N on S's site"}, "method": {"name": "r²SCAN supercell at one k-point, searched from several starting structures in PBEsol, relaxed in VASP, given its energies by single points in our DFT code, corrected for its size, and set against HSE06's band edges", "program": "VASP 6.6.1 for the supercells' structures, with our DFT code for their energies, our DFT code for the band edges and the permittivity, and pydefect 0.10.1 for the correction", "known_error": "Twenty-four acceptors' levels were 0.26 eV from measured ones on average, and mostly too deep; formation energies were 0.5 eV off for Schottky and Frenkel pairs, nearly all in halides, and a like calculation of neutral oxygen vacancies was 0.8 eV off. All those tests but the oxygen vacancies' had VASP's energies for the supercells, and not our DFT code's. The cells weren't relaxed again in our DFT code, which would usually change the energies only slightly. A capture's relaxation and emission peak are more sensitive to that."}, "notes": ["N₂ and O₂ are taken as no richer than at 1000 K and 1 bar, and all else is at 0 K.", "The remaining notes are on the crystal's structure and ground state.", "The gap in r²SCAN is typically 20 to 30% too narrow, by our tests."], "structure": {"cell": {"a": 5.723}, "sites": [["Zr", "4a", 0.3213, 0.3213, 0.3213], ["O", "4a", 0.905, 0.905, 0.905], ["S", "4a", 0.5821, 0.5821, 0.5821]], "relaxed_in": "r²SCAN", "starting_structure": "a measured one from the Crystallography Open Database"}, "values": {"host_band_gap_eV": 3.54, "stable_charges": null, "transition_levels": [{"charges": "+3/+2", "above_valence_band_eV": null, "below_conduction_band_eV": null}, {"charges": "+2/+1", "above_valence_band_eV": null, "below_conduction_band_eV": null}, {"charges": "+1/-1", "above_valence_band_eV": null, "below_conduction_band_eV": null}], "formation_energy_with_fermi_level_at_valence_band_top_eV": {"+3": null, "+2": null, "+1": null, "0": 3.38, "-1": 4.19}, "formation_energy_with_fermi_level_in_mid_gap_eV": 2.42, "growth_for_these_energies": {"favours_the_defect": "most", "chemical_potentials_from_elements_at_0_K_eV": {"N": -1.03, "S": -1.09}, "in_equilibrium_with": ["N₂ gas at 1000 K and 1 bar", "solid ZrO₂ from the Materials Project", "solid Zr₂N₂S from the Materials Project"]}, "unpaired_electrons": {"+3": null, "+2": null, "+1": null, "-1": 0}, "capture_of_a_carrier": {"charge_before": 0, "captures": "electron", "zero_phonon_line_eV": 2.73, "relaxation_energy_eV": 0.95, "mean_phonon_energy_meV": 39, "huang_rhys_factor": null, "classical_barrier_to_nonradiative_capture_eV": null, "emission_peak_if_radiative_eV": 1.78, "emission_width_at_300_K_eV": 0.57}}, "ground_state": {"method": "r²SCAN", "program": "our DFT code", "energy_above_hull_meV_per_atom": 0, "magnetic_order": "none"}, "notes_on_the_results": {"notes": ["Charges from +3 to −1 were calculated, in a supercell of 48 atoms whose images lie 9.9 Å apart. There, at one mean-value k-point, away from Γ, VASP relaxed 17 defect structures with PBEsol, and then, with r²SCAN, the best at each charge that the defect held. A relaxation stops, often at its first step in the second functional, once it is predicted to gain under 4 meV more in the first or 8 meV in the second, and that gain is counted. One that runs out of steps may have up to 50 meV left. The size correction (after Kumagai and Oba) uses a static permittivity of 16.9.", "Aligned by the mean electrostatic potential, HSE06's valence-band top lies 0.42 eV below r²SCAN's, and its conduction-band bottom 0.27 eV above r²SCAN's, whose gap is 2.85 eV with the supercell's settings. Unless it is said below, a deep level stays put while those edges move, so its depth changes by that edge's shift.", "The formation energies and levels are from single points in our DFT code with r²SCAN, at the same k-point, on the structures that VASP relaxed: the perfect cell's and the defect's at charges of +3, +2, +1, 0 and −1, and also as the trapped hole distorts it. The elements' energies are our DFT code's too, as the chemical potentials are. The structures, the spins, the orbitals that decide which states count and the relaxation that follows a capture are VASP's. So are r²SCAN's own gap and band edges above.", "At a charge of −1, it has 4 Zr at 2.09 to 2.93 Å and 5 O at 2.68 to 3.22 Å, where S had 4 Zr at 2.59 to 2.74 Å and 6 O at 2.97 to 3.11 Å (of which 1 O is now 3.39 Å away), and lies 0.5 Å off the site. At a charge of +1, it has 1 S at 1.76 Å, 3 Zr at 2.25 to 2.46 Å and 3 O at 2.54 to 2.75 Å, where S had 4 Zr at 2.59 to 2.74 Å and 6 O at 2.97 to 3.11 Å (of which 1 Zr is now 4.12 Å away and 3 O are now 3.38 to 4.26 Å away), and lies 1.4 Å off the site. At a charge of +2, with one unpaired electron and 55% of the atoms' spin on one N, it has 1 S at 1.66 Å, 3 Zr at 2.32 to 2.55 Å and 3 O at 2.51 to 2.66 Å, where S had 4 Zr at 2.59 to 2.74 Å and 6 O at 2.97 to 3.11 Å (of which 1 Zr is now 4.25 Å away and 3 O are now 3.44 to 4.35 Å away), and lies 1.4 Å off the site. At a charge of +3, it has 2 S at 1.72 to 1.79 Å, 1 Zr at 2.08 Å and 3 O at 2.58 to 3.20 Å, where S had 4 Zr at 2.59 to 2.74 Å and 6 O at 2.97 to 3.11 Å (of which 3 Zr are now 3.53 to 5.05 Å away and 3 O are now 3.24 to 5.04 Å away), and lies 2.2 Å off the site.", "At a charge of 0 the defect can capture an electron from the conduction-band bottom, which frees 2.73 eV. The atoms then move, by 3.7 amu^½ Å in mass-weighted distance, and give 0.95 eV to phonons, so the emission peaks at 1.78 eV. Of that relaxation, 0.20 eV is the correction for the cell's size, mostly for the ions' polarisation beyond it. The motion and its forces are only those within the cell. By the forces that set off that motion, the phonons' mean energy is 39 meV. That makes the band 0.45 eV wide at half its height in the cold, and 0.57 eV at 300 K. The classical barrier to capture and the Huang–Rhys factor are too sensitive to the small forces that were left on the initial structure to be given. Any error in HSE06's gap passes into these energies. This capture is at the level (0/−1), 0.81 eV above the valence-band top and 2.73 eV below the conduction-band bottom. That isn't among the levels above, since the state at a charge of 0 didn't come out stable. In that state, with one unpaired electron and 71% of the atoms' spin on one N, it has 3 Zr at 2.20 to 2.36 Å and 5 O at 2.59 to 3.21 Å, where S had 4 Zr at 2.59 to 2.74 Å and 6 O at 2.97 to 3.11 Å (of which 1 Zr is now 3.35 Å away and 1 O is now 3.56 Å away), and lies 0.6 Å off the site. Stiff modes rule the phonons' mean energy, so a Huang–Rhys factor made from it would be a lower bound. In our tests in GaN, this method's emission peaks were 0.15 to 0.9 eV too low.", "At a charge of +3 it has moved so far that it is really an interstitial beside a vacancy. Only the nearest neighbours are listed, so longer bonds may be left out. HSE06 often makes so wide a gap too narrow, by a few tenths of an eV or, in the widest, by over 2 eV, so levels may lie further from one edge or both than is given, and one just inside the true gap may be missed. The edges' error also passes into the formation energies of charged states, and of those with a shallow or localised carrier.", "With two or more holes, this defect may have a lower structure than the search found, since the atoms around it can then bond or move in more ways than were tried. So the values that this is likeliest to change aren't given, and the others are for the structures that were found.", "The remaining notes are on the crystal's structure and ground state.", "An estimate puts this formula's other structure higher. It rests on a stored DFT result in our DFT code's r²SCAN+rVV10, shifted by a fit to the scale of our DFT code's r²SCAN. Only the shift depends on a structure that a learned potential relaxed."]}, "run_times": {"this_property": ["Our DFT code, r²SCAN single point, 8 runs: from 7 s (12 atoms, 54 k-points) to 67 s (48 atoms, 1 k-point, spin-polarised, charged cell) on 4 vCPUs, summing to 5.3 min.", "Our DFT code, HSE06 single point with band energies (12 atoms, 54 k-points, bands at 3 k-points): 35 s on 16 vCPUs (AMD EPYC).", "Our DFT code, r²SCAN single point with band energies, 2 runs (12 atoms, 5×5×5 k-mesh): 8 s (bands at 4 k-points) and 29 s (bands at 14 k-points) on 4 vCPUs.", "Our DFT code, r²SCAN DFPT Γ-point phonons, permittivity and Born charges with their ground state (12 atoms, 54 k-points, further k-points of its own for the field's response): 15 s on 16 vCPUs (AMD EPYC).", "pydefect, finite-size charge corrections, 30 runs: 1 to 4 s each on 4 vCPUs, summing to 61 s.", "Its runs, timed or not, include those on the perfect crystal, and any on an element, but not those behind its hull of competing phases."]}}